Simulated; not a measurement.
{"formula": "SrYPd2In4", "space_group": "Amm2", "property": "plasma frequency and Fermi velocity", "method": {"name": "r²SCAN", "program": "The DFT code and BoltzTraP2 26.3.1", "known_error": "In our tests on 28 metals, its plasma frequencies missed the measured ones by 13% in the median and were mostly too high, most of all in the magnets Fe and FeSn, at 1.7 and 2.6 times the measured."}, "notes": ["BoltzTraP2 interpolated the bands from 1400 irreducible k-points. The sums over the Fermi surface are at 300 K, without spin–orbit coupling. The plasma frequency is Drude's, unscreened. All electrons are taken to have one mean free path λ, which isn't calculated. Correlations that make electrons heavier are left out."], "values": {"plasma_frequency_eV": 3.95, "rms_fermi_velocity_1e5_m_per_s": 5.34, "resistivity_times_mean_free_path_1e-16_ohm_m2": 18.2, "lowest_plasma_frequency_eV": 3.76, "highest_plasma_frequency_eV": 4.2, "resistivity_times_mean_free_path_along_best_axis_1e-16_ohm_m2": 16.5, "resistivity_times_mean_free_path_along_worst_axis_1e-16_ohm_m2": 19.6}, "structure": {"cell": {"a": 7.702, "b": 4.523, "c": 10.648}, "sites": [["Sr", "2a", 0, 0, 0], ["Y", "2b", 0.5, 0, 0.1385], ["Pd", "2a", 0, 0, 0.2821], ["Pd", "2b", 0.5, 0, 0.8564], ["In", "4c", 0.203, 0, 0.7113], ["In", "4c", 0.3066, 0, 0.4245]], "relaxed_in": "r²SCAN", "starting_structure": "a calculated one from the Open Quantum Materials Database"}, "ground_state": {"method": "r²SCAN", "program": "dft", "energy_above_hull_meV_per_atom": 29, "magnetic_order": "none"}, "notes_on_the_results": {"notes": ["The plasma frequency is 4.20 eV along b, 3.89 along c and 3.76 along a, with a root mean square of 3.95. On their own k-mesh, these sums have 0.49 states per eV and atom at the Fermi level.", "The resistivity times λ is 16.5 × 10⁻¹⁶ Ω m² along b, 18.6 along c and 19.6 along a, with a harmonic mean of 18.2."]}, "run_times": {"this_property": ["r²SCAN single point with band energies (8 atoms, 240 k-points, bands at 78 k-points): 21 s on 4 vCPUs (AMD EPYC).", "r²SCAN single point with band energies, 6 runs (8 atoms, 240 k-points): from 24 s (bands at 228 k-points) to 48 s (bands at 1,400 k-points) on 16 vCPUs, summing to 2.9 min.", "BoltzTraP2, band interpolation and Boltzmann transport, 4 runs (8 atoms, 5 bands): from 4 s (78 irreducible k-points) to 17 s (1,400 irreducible k-points) on 4 vCPUs (AMD EPYC), summing to 34 s.", "Together these used 49 vCPU-minutes."]}}